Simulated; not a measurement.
{"formula": "Sr2Ca3Mg", "space_group": "Cmmm", "property": "optical response and colour of a metal", "method": {"name": "r²SCAN", "program": "dft", "known_error": "In our tests on 21 metals, its reflectance near 633 nm missed the measured one by 4 percentage points in the median, but by 19 to 28 in copper, TiN and AuAl₂, and in an earlier test by 38 in VN."}, "notes": ["The spectrum is that of independent particles, without local fields or spin–orbit coupling. The free electrons' damping isn't calculated, but taken as 0.1 eV. The transitions between bands are smeared by 0.1 eV, and their lifetimes, which would smooth peaks and dips, are left out.", "A reflectance is a flat surface's at normal incidence, and the colour is that of its mirror reflection in daylight. They and ε are means over polarisations. The film is free-standing and has that mean ε, and the sunlight is AM1.5G. The sphere is far smaller than the wavelength, and a value for a range is a mean over photon energy.", "The lowest plasmon is taken as the first energy at which ε₁ rises through zero with an ε₂ under 2, or under 5 if that zero is sharp. The strongest peak of energy loss can lie far higher. Over 8 eV ε₁ often grazes zero, so the plasmon can be many eV wide, and another zero could have counted. Its energy hasn't been tested against measurement."], "values": {"unscreened_plasma_energy_of_free_electrons_eV": 2.69, "polarisation_of_plasmon_and_onset": "none, as they are those of the mean ε", "lowest_plasmon_eV": 8.46, "interband_onset_eV": null, "reflectance_percent": {"450 nm": 59, "550 nm": 69, "633 nm": 75, "650 nm": 75}, "permittivity_at_633_nm": {"ε1": -8.3, "ε2": 4.4}, "interband_ε2": {"0.5 eV": 75, "0.75 eV": 32, "1 eV": 18, "1.25 eV": 13, "1.5 eV": 8.1, "2 eV": 4.1, "3 eV": 2.4, "5 eV": 2.7}, "plasmonic_quality_−ε1/ε2_at_633_nm": 1.9, "colour_CIELAB": {"L*": 87, "a*": 0, "b*": 9, "C*": 9}, "sunlight_absorbed_by_an_opaque_piece_percent": 27, "daylight_through_a_10_nm_film_percent": 63, "width_of_hyperbolic_range_eV": 0.0, "absorption_of_a_small_sphere_in_water_um2_per_um3": {"400 to 700 nm": 71, "700 to 1350 nm": 6.1}, "mean_interband_ε2_from_800_to_2500_nm": 24}, "structure": {"cell": {"a": 5.861, "b": 17.613, "c": 10.072}, "sites": [["Sr", "2a", 0, 0, 0], ["Sr", "2d", 0, 0, 0.5], ["Sr", "4i", 0, 0.334, 0], ["Ca", "4l", 0, 0.5, 0.2729], ["Ca", "8n", 0, 0.1779, 0.2982], ["Mg", "4j", 0, 0.347, 0.5]], "relaxed_in": "r²SCAN", "starting_structure": "a calculated one from the Alexandria database"}, "ground_state": {"method": "r²SCAN", "program": "dft", "energy_above_hull_meV_per_atom": 59, "magnetic_order": "none"}, "notes_on_the_results": {"notes": ["The free electrons' plasma energy is 2.69 eV (2.8 along a, 2.7 along b and 2.7 along c). The mean ε₁ first rises through zero at 4.30 eV, but with an ε₂ of 2.2 that is too damped to count as a plasmon. With such a loss a zero counts only if its width is under a fifth of its energy, and this one's width is more than that energy. The lowest zero that is sharp, or has little loss, is the plasmon at 8.46 eV. By axis, the lowest plasmons are: 4.09 eV along a, 4.19 eV along b and none under 8 eV (a zero at 4.40 eV is too damped) along c.", "Up to 8 eV, the mean ε₂ of the transitions between bands has a local peak of 2.8 at 5.1 eV. It is already over 1 at 0.3 eV, the lowest energy that is looked at, so no onset is given. A clear window, in which it stays under 1 just above the plasmon, is looked for only where the plasmon lies under 5 eV.", "At 633 nm, by axis, ε is −8.7 + 4.7i along a, −9.3 + 3.9i along b and −6.8 + 4.6i along c. Depending on the polarisation, it reflects 75% along a, 80% along b and 69% along c, a contrast of 11 points.", "Between 0.5 and 5 eV, a small sphere of it in water absorbs with its most prominent peak at 2.81 eV, where its cross-section for each volume is 117 μm² per μm³ and ε is −3.0 + 1.9i for the polarisation that absorbs most. The sphere's plasmon needs ε₁ near −3.5 and a small ε₂.", "From 4.10 eV to 4.98 eV, ε₁ is negative for one polarisation and positive for another. But to count as hyperbolic it has to be larger in size than ε₂ in both, and no such range is 0.05 eV wide. Within that stretch it comes nearest at 4.31 eV, where ε is 0.01 + 2.5i along a, 0.18 + 2.2i along b and −0.18 + 1.9i along c."]}, "run_times": {"this_property": ["r²SCAN single point with independent-particle optics (12 atoms, 120 k-points, 60-point k-mesh for the optics, 247 bands, k·p interpolation between the k-points): 3.2 min on 4 vCPUs (AMD EPYC)."]}}